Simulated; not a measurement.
{"formula": "LaGeS3", "space_group": "Pna2_1", "property": "relaxed structure and formation energy", "method": {"name": "r²SCAN", "program": "dft", "known_error": "On compounds other than oxides and halides in our tests, it missed measured formation enthalpies by 0.06 eV per atom and volumes by 1.6% on average. Its competing phases and elements may have used any of our builds. Put on one zero, their energies agreed within 0.13 meV per atom in nine of ten, but about one magnetic run in fifty ended in another state."}, "notes": ["A learned potential took the relaxation's first steps, and DFT finished it. No distortion of lower symmetry was looked for, except any that an order of spins or orbitals brings, so the crystal may be unstable against one.", "The hull is built from a list of measured and predicted phases of these elements, in the same method. Most of those were relaxed by a learned potential and then loosely by DFT, which in a few left the potential's cell as it was.", "A label such as S1 counts that element's sites, in the structure's order.", "The formation energy is relative to double hcp La, diamond Ge and orthorhombic S₈."], "caution": "Some of these results are doubtful; see the notes after them.", "structure": {"cell": {"a": 7.864, "b": 6.453, "c": 9.048}, "sites": [["La", "4a", 0.109, 0.0409, 0], ["Ge", "4a", 0.0677, 0.5248, 0.2286], ["S", "4a", 0.0275, 0.4024, 0.4844], ["S", "4a", 0.1728, 0.8377, 0.2982], ["S", "4a", 0.1862, 0.8395, 0.6944]], "relaxed_in": "r²SCAN", "before_relaxation": {"source": "a calculated one from the Alexandria database", "space_group": "Pna2_1", "cell": {"a": 7.815, "b": 6.485, "c": 9.091}, "sites": [["La", "4a", 0.109, 0.0404, 0], ["Ge", "4a", 0.0638, 0.5207, 0.2292], ["S", "4a", 0.0293, 0.397, 0.4845], ["S", "4a", 0.1732, 0.8356, 0.299], ["S", "4a", 0.1839, 0.834, 0.6941]]}}, "values": {"formation_energy_eV_per_atom": -1.357, "energy_above_hull_meV_per_atom": 122, "cohesive_energy_eV_per_atom": 4.69, "band_gap_eV": 0.0, "states_at_fermi_level_per_eV_per_atom": 0.05, "unenhanced_sommerfeld_coefficient_mJ_per_K2_per_mol_of_atoms": 0.13, "density_g_per_cm3": 4.45, "volume_Å3_per_atom": 22.96, "magnetic_order": "none", "dimensions_of_bonding": 3, "is_polar": true, "nearest_neighbours_Å": {"Ge–S": 2.27, "La–S": 2.98}, "neighbours": {"La": "9 S (8 at 2.98 to 3.15 and 1 at 3.75 Å) and 2 Ge at 3.54 and 3.76 Å", "Ge": "5 S (4 at 2.27 to 2.47 and 1 at 3.10 Å) [1 more S at 3.29 Å]", "S1": "2 Ge at 2.38 and 2.47 Å (148° apart) and 3 La (1 at 3.00, 1 at 3.06 and 1 at 3.75 Å)", "S2": "1 Ge at 2.27 Å and 3 La (1 at 2.98, 1 at 3.04 and 1 at 3.15 Å)", "S3": "2 Ge at 2.30 and 3.10 Å and 3 La (1 at 3.01, 1 at 3.07 and 1 at 3.12 Å)"}, "lowest_mixture_of_other_formulas": [{"formula": "La4Ge3S12", "space_group": "R3c", "share_of_atoms": 0.95, "formation_energy_eV_per_atom": -1.557, "structure_is_from": "the Materials Project"}, {"formula": "Ge", "share_of_atoms": 0.05}], "energy_above_that_mixture_meV_per_atom": 122}, "notes_on_the_results": {"notes": ["The states at the Fermi level are averaged over about 0.1 eV. Its bands overlap so little that this average may be what gives it most of them, so they and the Sommerfeld coefficient are only rough.", "Through its 9 S, La shares faces with 2 La and 2 Ge, edges with 2 La and 4 Ge, and corners with 8 La and 1 Ge. Through its 5 S, Ge shares faces with 2 La, edges with 4 La, and corners with 1 La and 4 Ge (Ge–S–Ge 148 to 158°).", "Another structure of this formula, one from Alexandria in space group P2_1/c, lies 101 meV per atom below the crystal. That structure has a formation energy of −1.457 eV per atom and 24.1 Å³ per atom, and is listed with 20 atoms in its primitive cell. On its own mesh of k-points, that structure's gap is 2.3 eV in r²SCAN.", "No lower state came from starting with parallel spins.", "It has no gap, as the valence and conduction bands overlap, by at least 0.05 eV.", "Its bands, in r²SCAN, touch or overlap only slightly, and that functional can close a real gap."]}, "run_times": {"relaxation_and_ground_state": ["The learned potential PET-MAD, first guess at the structure, which DFT may not use (20 atoms): 18 s on 4 vCPUs (AMD EPYC).", "r²SCAN single point, 2 runs (20 atoms): 27 s (72 k-points, light settings) and 29 s (24 k-points, spin-polarised) on 4 vCPUs (AMD EPYC).", "r²SCAN single point, 3 runs (20 atoms): from 15 s (72 k-points, spin-polarised, light settings) to 21 s (200 k-points) on 16 vCPUs (AMD EPYC), summing to 51 s.", "r²SCAN relaxation (20 atoms, 96 k-points, 6 steps): 32 s on 16 vCPUs (AMD EPYC).", "r²SCAN single point with band energies, 3 runs (20 atoms, 54 k-points): from 16 s (bands at 22 k-points) to 27 s (bands at 73 k-points) on 16 vCPUs (AMD EPYC), summing to 68 s.", "Together these used 45 vCPU-minutes."]}}